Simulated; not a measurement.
{"material": "amorphous SiO₂/largely crystalline HfO₂ with an oxide layer of 75% Sr and 25% Lu", "family": "dipole layers between amorphous silica and largely crystalline hafnia", "design": {"dopant": "Sr", "codopant": "Lu", "share": 25}, "added_cations_1e14_per_cm2": {"Lu": 1.81, "Sr": 5.44}, "method": "Learned potentials made this structure. NEP89 quenched the two films, and PET-MAD relaxed them, and then, with every mass set to 25 u, melted the middle of the stack at 5000 K, held it at 3200 K for 4.5 ps, cooled it to 1400 K in 9 ps and then to 100 K, and relaxed it. r²SCAN at 500 eV (PAW, Γ point, dipole correction) then relaxed it for up to 12 steps, towards 0.12 eV/Å. Atoms tagged 0 stayed where the potentials put them, and those tagged 2 moved as one body. The undoped stacks' and crystalline oxides' values were calculated beforehand in the DFT code, with the same PAW files. A threshold shift is the vacuum step of a blank, which is the same stack with a layer of HfO₂, less this stack's.", "check_against_measurements": "This method missed its check: for six elements, differences between mean shifts were 0.32 V off, where 0.25 was allowed and predicting no change gives 0.44. That supports a large change's direction, and not its size. The other quantities are unchecked. No measured shift was compared for Lu. Measured with Sr alone, in other stacks: the most negative of five caps of unknown dose (Kirsch et al., Applied Physics Letters, 2008), whose shifts were 0.25 to 0.6 V in size (Sivasubramani et al., VLSI Symposium 2007).", "limits": "There is no silicon channel, gate metal or fixed charge, and the layer was put at the interface by hand. The potentials have no explicit long-range electrostatics. PET-MAD's energies favour large dipoles more than r²SCAN's do, so it probably exaggerates differences between layers. The slab's free faces can set its gap. The melt's height is fixed by an assumed volume for each oxide, which the added thickness mostly repeats.", "note": "This is one small glass. Its step scatters from glass to glass by 0.6 to 1.2 V, depending on the layer, so only the mean of many is a prediction. A state's shares are as the DFT code divides it among the atoms, and another division would give other shares.", "zero_of_the_shifts": "The blank only adds HfO₂ to HfO₂, which should shift nothing, yet its vacuum step lies 0.26 ± 0.05 V from that of the stack with no layer, for an unknown cause. So the zero of these shifts is unsure by about that much, and those from the blank were mostly more negative than the measured ones.", "threshold_shift_of_all_cells_V": {"mean": -1.041, "standard_error": 0.085, "cells": 128, "mean_from_the_stack_with_no_layer": -0.776}, "r2SCAN": {"vacuum_step_hafnia_less_silica_eV": -1.121, "slab_gap_eV": 4.108, "highest_filled_state_shares": {"Si": 0.0, "O": 0.86, "Hf": 0.02, "Sr": 0.02, "Lu": 0.1}, "lowest_empty_state_shares": {"Si": 0.0, "O": 0.39, "Hf": 0.61, "Sr": 0.0, "Lu": 0.0}, "threshold_shift_V": 0.16, "largest_force_left_eV_per_angstrom": 0.086, "dopants": {"Lu": {"effective_coordination_number": 4.63, "oxygen_bond_angstrom": 2.151, "share_of_its_oxygens_on_Si": 0.22, "share_of_its_oxygens_on_Hf": 0.67}, "Sr": {"effective_coordination_number": 4.6, "oxygen_bond_angstrom": 2.517, "share_of_its_oxygens_on_Si": 0.65, "share_of_its_oxygens_on_Hf": 0.4}}, "Si_O_Si_bridges": 42, "oxygens_on_one_Si": 12, "O_O_bonds": 0}, "structure_from_the_learned_potentials": {"cell_angstrom": [10.5, 10.5, 29.0], "elements": "Si O Si O O Si Si O Si O O O O Si O Si O O O O Si O Si O O Si Si Si O O O O Si O O Si O O O Si O O O Si O Si O O O O O O O Si Si O O O O O O O Si Si Si O Si O O Si O O Hf Hf Hf Hf Hf O O O Hf Hf O Hf Hf O O O O O O Hf O O O O O O Hf Hf O Hf O O O O O O Hf O O O Hf O Hf O Hf Hf O O O O O Hf O Hf O O O O O Hf Hf O Hf Hf O O O O O O O O Sr Sr O Lu O Sr Lu O O Sr O O Sr Sr O O O", "tags": "11110010100100000000010111100001010100101010001010110011000111111111001122212222211122112112121211111212111212122212112122121212122112212111212211111111111111111", "positions_angstrom": [[7.976, 5.251, 8.585], [8.43, 4.449, 9.908], [0.223, 7.272, 14.315], [9.877, 8.582, 14.0], [0.617, 8.298, 5.68], [5.634, 7.336, 8.36], [6.536, 5.706, 13.026], [6.863, 6.361, 8.81], [8.827, 6.117, 16.248], [8.092, 10.269, 7.756], [0.619, 5.64, 5.816], [4.953, 7.971, 9.669], [3.835, 1.949, 5.19], [0.667, 4.243, 6.646], [4.625, 6.351, 7.534], [8.202, 0.136, 6.162], [4.425, 3.103, 7.431], [7.179, 9.641, 5.35], [0.771, 4.534, 8.244], [8.822, 2.155, 8.39], [4.677, 1.736, 8.269], [6.684, 7.222, 13.504], [8.435, 2.931, 7.023], [2.348, 8.674, 9.546], [6.179, 1.682, 12.32], [3.78, 6.294, 12.424], [3.059, 0.991, 10.68], [1.352, 7.004, 6.276], [7.817, 1.752, 6.039], [5.42, 7.312, 5.188], [9.778, 3.491, 6.323], [0.603, 6.66, 12.834], [3.579, 0.453, 5.832], [8.526, 2.712, 11.864], [2.006, 3.444, 6.213], [3.677, 8.627, 10.438], [9.753, 10.49, 5.681], [1.272, 7.04, 7.909], [3.483, 7.736, 11.781], [5.799, 8.831, 5.754], [3.977, 10.148, 10.89], [2.869, 7.014, 5.727], [1.646, 0.632, 9.936], [7.788, 0.97, 8.804], [6.238, 1.427, 8.593], [0.658, 9.84, 6.178], [7.994, 5.407, 12.213], [2.009, 0.063, 5.623], [9.292, 6.139, 8.212], [0.725, 9.852, 7.786], [7.873, 0.588, 10.364], [7.956, 7.49, 16.316], [3.978, 0.544, 7.41], [3.627, 3.347, 6.035], [0.974, 5.599, 11.707], [8.463, 0.328, 12.828], [5.976, 8.555, 7.347], [4.214, 4.76, 5.436], [7.401, 4.099, 7.546], [2.568, 5.242, 11.866], [1.423, 7.539, 15.316], [3.949, 1.963, 9.707], [8.813, 4.249, 11.451], [0.337, 6.021, 8.722], [7.619, 1.268, 11.852], [5.208, 5.634, 11.918], [1.038, 9.678, 9.392], [10.445, 4.309, 11.778], [4.566, 9.791, 5.272], [4.319, 6.324, 5.932], [10.323, 9.292, 10.32], [0.585, 6.254, 10.284], [6.899, 4.39, 22.28], [9.487, 2.637, 23.379], [4.236, 9.639, 23.371], [2.756, 4.347, 18.485], [9.489, 9.637, 23.376], [8.34, 0.89, 23.804], [5.49, 6.138, 21.796], [2.768, 6.139, 21.991], [1.653, 4.39, 22.282], [5.308, 6.023, 19.581], [4.155, 4.38, 20.047], [10.369, 2.608, 19.724], [9.486, 6.136, 23.378], [5.53, 4.393, 23.755], [9.254, 0.896, 19.817], [9.267, 2.593, 17.856], [0.28, 7.892, 23.745], [1.429, 4.508, 20.148], [6.696, 2.671, 18.136], [1.653, 7.89, 22.275], [1.394, 7.949, 20.168], [8.338, 4.39, 23.806], [1.634, 1.107, 16.396], [0.279, 4.385, 23.752], [9.406, 7.813, 19.856], [3.775, 10.093, 18.743], [2.747, 8.157, 18.395], [2.351, 0.956, 18.207], [3.819, 2.401, 18.451], [6.902, 7.885, 22.276], [6.704, 7.886, 20.137], [2.766, 2.642, 21.995], [6.326, 0.858, 20.032], [2.224, 4.296, 16.422], [9.836, 6.05, 15.0], [0.241, 2.632, 21.796], [5.374, 2.734, 19.688], [8.02, 6.136, 21.985], [6.902, 6.09, 18.323], [5.487, 2.648, 21.795], [6.903, 0.89, 22.277], [2.766, 9.641, 21.983], [10.457, 9.635, 19.673], [5.529, 0.891, 23.744], [7.853, 0.838, 18.105], [5.406, 9.482, 19.698], [8.34, 7.883, 23.804], [6.685, 4.319, 20.111], [8.015, 2.642, 21.99], [3.089, 7.894, 23.802], [10.177, 2.168, 14.587], [4.236, 2.641, 23.381], [4.202, 7.751, 19.739], [1.65, 0.89, 22.277], [9.143, 9.607, 18.049], [3.089, 0.888, 23.802], [1.283, 9.576, 18.114], [0.238, 9.641, 21.791], [5.53, 7.89, 23.748], [7.975, 7.887, 18.422], [7.956, 4.289, 18.339], [3.089, 4.393, 23.812], [4.238, 6.14, 23.381], [0.216, 6.186, 19.622], [5.489, 9.636, 21.788], [7.846, 0.693, 16.203], [9.403, 4.437, 19.756], [4.24, 5.608, 17.862], [0.245, 6.135, 21.798], [1.29, 2.774, 18.351], [0.28, 0.885, 23.75], [8.012, 9.637, 21.994], [0.267, 1.519, 12.388], [10.133, 10.182, 15.746], [2.696, 1.737, 12.037], [0.597, 2.937, 16.254], [3.806, 6.263, 14.009], [4.501, 3.227, 12.59], [2.966, 6.24, 15.907], [6.28, 4.405, 13.916], [8.142, 4.648, 16.303], [8.711, 8.545, 11.922], [1.742, 6.31, 18.228], [6.591, 9.465, 18.068], [7.795, 2.616, 14.731], [5.916, 8.418, 15.459], [3.798, 8.05, 16.737], [1.341, 0.87, 20.078], [9.486, 6.193, 17.798]]}, "structure_after_r2SCAN": {"cell_angstrom": [10.5, 10.5, 29.0], "elements": "Si O Si O O Si Si O Si O O O O Si O Si O O O O Si O Si O O Si Si Si O O O O Si O O Si O O O Si O O O Si O Si O O O O O O O Si Si O O O O O O O Si Si Si O Si O O Si O O Hf Hf Hf Hf Hf O O O Hf Hf O Hf Hf O O O O O O Hf O O O O O O Hf Hf O Hf O O O O O O Hf O O O Hf O Hf O Hf Hf O O O O O Hf O Hf O O O O O Hf Hf O Hf Hf O O O O O O O O Sr Sr O Lu O Sr Lu O O Sr O O Sr Sr O O O", "tags": "11110010100100000000010111100001010100101010001010110011000111111111001122212222211122112112121211111212111212122212112122121212122112212111212211111111111111111", "positions_angstrom": [[7.972, 5.249, 8.583], [8.431, 4.428, 9.894], [0.433, 7.083, 14.294], [10.118, 8.419, 13.975], [0.617, 8.298, 5.68], [5.634, 7.336, 8.36], [6.598, 5.684, 12.976], [6.863, 6.361, 8.81], [8.973, 5.975, 16.186], [8.092, 10.269, 7.756], [0.619, 5.64, 5.816], [4.976, 7.977, 9.67], [3.835, 1.949, 5.19], [0.667, 4.243, 6.646], [4.625, 6.351, 7.534], [8.202, 0.136, 6.162], [4.425, 3.103, 7.431], [7.179, 9.641, 5.35], [0.771, 4.534, 8.244], [8.822, 2.155, 8.39], [4.677, 1.736, 8.269], [6.684, 7.191, 13.492], [8.435, 2.931, 7.023], [2.381, 8.651, 9.54], [6.306, 1.49, 12.56], [3.818, 6.11, 12.244], [3.081, 0.948, 10.706], [1.352, 7.004, 6.276], [7.817, 1.752, 6.039], [5.42, 7.312, 5.188], [9.778, 3.491, 6.323], [0.818, 6.462, 12.823], [3.579, 0.453, 5.832], [8.508, 2.691, 11.87], [2.006, 3.444, 6.213], [3.692, 8.581, 10.46], [9.753, 10.49, 5.681], [1.272, 7.04, 7.909], [3.52, 7.624, 11.762], [5.799, 8.831, 5.754], [3.976, 10.095, 10.948], [2.869, 7.014, 5.727], [1.659, 0.583, 9.979], [7.788, 0.97, 8.804], [6.238, 1.427, 8.593], [0.658, 9.84, 6.178], [8.091, 5.426, 12.19], [2.009, 0.063, 5.623], [9.28, 6.131, 8.174], [0.725, 9.852, 7.786], [7.851, 0.596, 10.361], [8.102, 7.346, 16.258], [3.978, 0.544, 7.41], [3.627, 3.347, 6.035], [1.043, 5.489, 11.593], [8.672, 0.236, 12.748], [5.976, 8.555, 7.347], [4.214, 4.76, 5.436], [7.401, 4.099, 7.546], [2.639, 5.133, 11.51], [1.638, 7.273, 15.304], [3.966, 1.913, 9.72], [8.843, 4.214, 11.433], [0.317, 6.024, 8.702], [7.706, 1.181, 11.896], [5.319, 5.571, 11.801], [1.06, 9.64, 9.382], [10.493, 4.21, 11.687], [4.566, 9.791, 5.272], [4.319, 6.324, 5.932], [10.334, 9.209, 10.264], [0.496, 6.252, 10.274], [7.02, 4.207, 22.192], [9.608, 2.454, 23.29], [4.357, 9.456, 23.283], [2.903, 4.157, 18.409], [9.61, 9.454, 23.288], [8.461, 0.708, 23.716], [5.611, 5.955, 21.707], [2.89, 5.956, 21.903], [1.774, 4.207, 22.194], [5.453, 5.84, 19.488], [4.291, 4.201, 19.974], [10.499, 2.42, 19.643], [9.607, 5.953, 23.29], [5.651, 4.21, 23.667], [9.378, 0.718, 19.751], [9.381, 2.379, 17.76], [0.401, 7.709, 23.656], [1.562, 4.32, 20.068], [6.817, 2.498, 18.038], [1.774, 7.707, 22.187], [1.536, 7.79, 20.068], [8.46, 4.207, 23.718], [1.772, 0.979, 16.286], [0.4, 4.202, 23.664], [9.551, 7.635, 19.781], [3.896, 9.918, 18.655], [2.89, 7.991, 18.246], [2.476, 0.783, 18.105], [3.95, 2.208, 18.374], [7.023, 7.702, 22.188], [6.831, 7.71, 20.06], [2.887, 2.459, 21.907], [6.463, 0.674, 19.926], [2.401, 4.114, 16.348], [9.968, 5.899, 14.93], [0.362, 2.449, 21.708], [5.503, 2.556, 19.598], [8.141, 5.953, 21.896], [7.075, 5.909, 18.273], [5.608, 2.465, 21.707], [7.024, 0.707, 22.189], [2.887, 9.458, 21.895], [10.607, 9.454, 19.581], [5.65, 0.708, 23.655], [7.954, 0.648, 18.053], [5.514, 9.287, 19.618], [8.461, 7.7, 23.716], [6.823, 4.125, 20.026], [8.136, 2.459, 21.902], [3.21, 7.711, 23.714], [10.207, 2.047, 14.556], [4.358, 2.458, 23.293], [4.332, 7.557, 19.605], [1.771, 0.707, 22.189], [9.272, 9.451, 17.973], [3.21, 0.705, 23.714], [1.412, 9.411, 17.996], [0.359, 9.458, 21.703], [5.651, 7.707, 23.66], [8.122, 7.713, 18.362], [8.09, 4.101, 18.265], [3.21, 4.21, 23.724], [4.359, 5.957, 23.292], [0.382, 6.014, 19.532], [5.61, 9.453, 21.7], [7.837, 0.447, 16.132], [9.55, 4.254, 19.649], [4.434, 5.369, 17.762], [0.366, 5.952, 21.71], [1.414, 2.602, 18.265], [0.401, 0.702, 23.662], [8.133, 9.454, 21.906], [0.322, 1.534, 12.338], [10.23, 10.091, 15.645], [2.756, 1.708, 12.064], [0.717, 2.811, 16.18], [3.73, 5.78, 13.793], [4.63, 3.135, 12.607], [3.256, 6.012, 15.812], [6.386, 4.359, 13.845], [8.28, 4.507, 16.245], [8.862, 8.415, 11.942], [1.928, 6.116, 18.169], [6.72, 9.278, 18.009], [7.817, 2.51, 14.748], [6.213, 8.643, 15.451], [4.023, 7.874, 16.643], [1.474, 0.691, 19.984], [9.664, 6.046, 17.713]]}, "run_times": ["melt and quench of 2 cells with the learned potential PET-MAD, 64 runs (161 atoms): 2,335 to 5,266 s each on 4 vCPUs (AMD EPYC, Intel Xeon).", "r²SCAN relaxation, 128 runs (161 atoms): 110 to 1,275 s each on 16 vCPUs (AMD EPYC, Intel Xeon).", "HSE06 single point, 4 runs (161 atoms): 382 to 676 s each on 16 vCPUs (AMD EPYC)."]}